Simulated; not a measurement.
{"formula": "La0.267Y0.733Ir3B2", "space_group": "P6/mmm", "property": "random alloy", "of": {"alloy": "La1-xYxIr3B2", "x": 0.733}, "method": {"name": "r²SCAN on a special quasirandom cell of 90 atoms, at 0 K and without the entropy of mixing", "program": "The DFT code, and icet 4.0 for the arrangement", "known_error": "We have no test on such alloys, and in our tests on eight alloys of two metals, the mixing energy missed the measured or fitted one by 17 meV per atom on average, and by 48 in Cu–Au."}, "notes": ["In our tests two codes' mixing energies differed by up to 1.3 meV per atom, which here would be 0.04 eV in the interaction parameter.", "Neither end member was found to have moments, and the cell was calculated without spin.", "The cell holds only 4 La atoms, so it is a rough stand-in for a random alloy.", "The distances are means over each shared site's 20 nearest atoms."], "values": {"mixing_energy_meV_per_atom": 3.9, "interaction_parameter_eV_per_shared_site": 0.121, "formation_energy_eV_per_atom": -0.738, "density_g_per_cm3": 14.35, "volume_Å3_per_atom": 13.51, "volume_above_vegards_law_percent": 0.1, "mean_nearest_neighbour_distances_Å": {"La–La": 3.1, "La–Y": 3.13, "La–Ir": 3.18, "La–B": 3.16, "Y–Y": 3.12, "Y–Ir": 3.14, "Y–B": 3.16}}, "structure": {"cell": {"a": 5.475, "c": 3.124}, "sites": [[{"La": 0.267, "Y": 0.733}, "1a", 0, 0, 0], ["Ir", "3g", 0.5, 0, 0.5], ["B", "2c", "1/3", "2/3", 0]], "relaxed_in": "r²SCAN", "starting_structure": "one between the relaxed LaIr3B2 and YIr3B2, both begun in the structure of LaIr3B2, which is a measured one from the Crystallography Open Database"}, "ground_state": {"method": "r²SCAN", "program": "dft", "energy_above_hull_meV_per_atom": 30}, "notes_on_the_results": {"notes": ["Among measured and predicted phases the hull is of Y3Ir8B6 (Fmmm), La2Ir9B6 (P6/mmm), Y2Ir5B2 (R-3m) and La2Ir5B4 (Fmmm), and lies 26 meV per atom below the end members in this structure, from which the mixing energy is taken.", "The mixing energy takes the end members on the cell's own k-points, and would be 4.1 meV per atom with them on their usual meshes. In our tests on small cells of metals, the k-points left errors of up to 4 meV per atom in the mixing energy.", "The structure is the supercell's average, in LaIr3B2's symmetry, and the atoms lie up to 0.05 Å from its sites. A learned potential took the relaxation's first steps, and DFT finished it.", "The formation energy is relative to hcp Y (ferromagnetic in r²SCAN, unlike the real metal; the moments lower that metal by about 40 meV per Y atom), double hcp La, fcc Ir and α-rhombohedral B."]}, "run_times": {"this_property": ["r²SCAN single point, 5 runs (6 atoms): from 5 s (539 k-points, light settings) to 11 s (1,296 k-points) on 4 vCPUs (AMD EPYC), summing to 39 s.", "r²SCAN relaxation, 3 runs (6 atoms): from 8 s (1,296 k-points, 7 steps) to 10 s (588 k-points, spin-polarised, 8 steps) on 16 vCPUs (AMD EPYC), summing to 27 s.", "r²SCAN single point with band energies (6 atoms, 637 k-points, bands at 223 k-points): 12 s on 4 vCPUs (AMD EPYC).", "r²SCAN single point with density of states (6 atoms, 270 k-points, 2,160-point k-mesh for the density of states): 10 s on 4 vCPUs (AMD EPYC).", "r²SCAN+SOC single point with density of states (6 atoms, 270 k-points, 2,160-point k-mesh for the density of states): 8 s on 16 vCPUs (AMD EPYC).", "The learned potential PET-MAD, first guess at the structure, which DFT may not use (6 atoms): 10 s on 4 vCPUs (Intel Xeon).", "r²SCAN single point, 5 runs (6 atoms): from 6 s (539 k-points, light settings) to 11 s (1,296 k-points) on 4 vCPUs (AMD EPYC), summing to 41 s.", "r²SCAN single point, 3 runs: from 19 s (6 atoms, 1,440 k-points) to 5.8 min (90 atoms, 96 k-points) on 16 vCPUs (AMD EPYC), summing to 6.5 min.", "r²SCAN relaxation, 3 runs: from 13 s (6 atoms, 637 k-points, spin-polarised, 8 steps) to 4.5 min (90 atoms, 48 k-points, 4 steps) on 16 vCPUs (AMD EPYC), summing to 5.2 min.", "r²SCAN single point with band energies (6 atoms, 637 k-points, bands at 223 k-points): 9 s on 4 vCPUs (AMD EPYC).", "The learned potential PET-MAD, relaxations of the shaken end members, with the choice of their supercell (90 atoms): 31 s on 4 vCPUs (Intel Xeon).", "icet and the learned potential PET-MAD, search for a special quasirandom structure, and its relaxation to start DFT from (90 atoms): 31 s on 4 vCPUs (Intel Xeon).", "Together these used 3.5 vCPU-hours.", "Of these, the runs added for a random alloy's supercell (methods run: r²SCAN, a learned potential) used 3.4 vCPU-hours.", "A calculation may also rest on runs that weren't added for it.", "Its runs, timed or not, include those on its pure end members."]}}